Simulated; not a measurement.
{"formula": "CaAg6In6", "space_group": "Immm", "property": "electric field gradients and quadrupole couplings", "method": {"name": "r²SCAN", "program": "dft", "known_error": "In our tests on 74 crystals, 83 quadrupole couplings of various elements lay typically 10% from the measured ones, and within 25% four times in five, though small ones can be far off."}, "notes": ["The gradients are for atoms at rest. Vzz is the tensor's principal value of largest size. A coupling is the size of eQVzz/h, for the isotope's tabulated quadrupole moment Q (Stone, IAEA, INDC(NDS)-0833, 2021). A site's number counts its element's sites in the structure's order.", "Spin–orbit coupling is left out, which can move the gradients at and beside In. In our tests it moved some heavy elements' by next to nothing, and Bi's in Bi₂Se₃ by over half."], "caution": "Some of these results are doubtful; see the notes after them.", "structure": {"cell": {"a": 5.763, "b": 9.659, "c": 9.847}, "sites": [["Ca", "2a", 0, 0, 0], ["Ag", "4h", 0, 0.2666, 0.5], ["Ag", "8k", 0.25, 0.25, 0.25], ["In", "4g", 0, 0.3467, 0], ["In", "4i", 0, 0, 0.345], ["In", "4j", 0.5, 0, 0.1871]], "relaxed_in": "r²SCAN", "starting_structure": "a calculated one from the Alexandria database"}, "values": {"sites": {"Ca": {"Vzz_1e21_V_per_m2": -0.39, "asymmetry": 0.2, "isotope": "43Ca", "quadrupole_coupling_size_MHz": 0.388, "highest_NQR_line_MHz": 0.083}, "Ag1": {"Vzz_1e21_V_per_m2": -3.03, "asymmetry": 0.72}, "Ag2": {"Vzz_1e21_V_per_m2": -2.88, "asymmetry": 0.2}, "In1": {"Vzz_1e21_V_per_m2": -10.3, "asymmetry": 0.39, "Vzz_axis": "along b (towards a neighbouring In)", "isotope": "115In", "quadrupole_coupling_size_MHz": 192, "highest_NQR_line_MHz": 31.6}, "In2": {"Vzz_1e21_V_per_m2": 8.9, "asymmetry": 0.28, "Vzz_axis": "along a", "isotope": "115In", "quadrupole_coupling_size_MHz": 166, "highest_NQR_line_MHz": 27.5}, "In3": {"Vzz_1e21_V_per_m2": 10.3, "asymmetry": 0.85, "Vzz_axis": "along c", "isotope": "115In", "quadrupole_coupling_size_MHz": 192, "highest_NQR_line_MHz": 30.1}}}, "ground_state": {"method": "r²SCAN", "program": "dft", "energy_above_hull_meV_per_atom": 0, "magnetic_order": "none"}, "notes_on_the_results": {"notes": ["At In1, a coarser mesh of k-points changes the gradient by 5%.", "At In2, a coarser mesh of k-points changes the gradient by 5%.", "At In3, a coarser mesh of k-points changes the gradient by 5%.", "By Löwdin's projections, In1's p orbital along the axis of Vzz holds 0.85 electrons, and the two across it 0.73 each on average; In2's p orbital along the axis of Vzz holds 0.61 electrons, and the two across it 0.84 each on average; In3's p orbital along the axis of Vzz holds 0.68 electrons, and the two across it 0.88 each on average. These counts move charge from anions to cations, so they compare only between sites with like neighbours, and to about 0.03 electron. In our tests such counts followed large changes of a gradient, but not always those of about 10%.", "At Ca, Ag1 and Ag2, a coarser mesh of k-points may change the gradient by up to a quarter, or by 0.04 × 10²¹ V/m² where it is small.", "Where the asymmetry is near 1, Vzz's sign and axis say little."]}, "run_times": {"this_property": ["r²SCAN single point with electric field gradients, 2 runs (13 atoms): 12 s (320 k-points) and 24 s (768 k-points) on 16 vCPUs (AMD EPYC).", "r²SCAN single point (13 atoms, 320 k-points): 20 s on 16 vCPUs (AMD EPYC).", "Together these used 15 vCPU-minutes."]}}